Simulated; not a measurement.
{"formula": "BaPt2", "space_group": "P6/mmm", "property": "orbital make-up of the electronic states", "method": {"name": "r²SCAN, with Löwdin's projections of the states", "program": "our DFT code", "known_error": "In our tests on 61 crystals, our DFT code and VASP agreed within 0.05 eV on a centre and 1 point on a share nine times in ten, but another choice of orbitals often changes a share by 10 to 60% of itself, and typically moves a centre by 0.1 eV, or by 0.3 for an early metal's d and 0.7 for a metal's p."}, "notes": ["Our DFT code projects the states on free atoms' orbitals, made orthogonal by Löwdin's method, and our own script averages over energy, so counts and shares are approximate.", "A shell's centre is the mean energy of the middle 80% of its filled states, over all its element's atoms, and its marks are the means around their 10% and 90% points. Its count includes its share of the bonds, so a formally empty shell has one too.", "Energies are from the Fermi level, and states are counted down to −12 eV, or −17 for Ba 5p. A shell may have gaps between its marks, so its centre is a mean and needn't be a level. Weight in a distant band can pull a mark far out, and the centre too.", "Densities of states are of both spins, and are converged to about 5%, except beside narrow peaks and in dips. Those at the Fermi level are averaged over about 0.1 eV, so beside a steep edge they take in its tail.", "The rest of the states lies in shells that aren't named, such as most elements' outer s, or in no orbital, as between the atoms. Most metals' empty p shells aren't projected on, so their neighbours' counts and shares take in part of that weight.", "The empty d shell of Ba is projected on for the shares, and not for the counts.", "The d shell of Ba is wide enough to take in part of the neighbours' states, so its weight at the Fermi level can be too high.", "These states are calculated without spin–orbit coupling, which would split Ba 5p and Pt 5d."], "structure": {"cell": {"a": 4.419, "c": 4.59}, "sites": [["Ba", "1a", 0, 0, 0], ["Pt", "2d", "1/3", "2/3", 0.5]], "relaxed_in": "r²SCAN", "starting_structure": "a calculated one from the Alexandria database"}, "values": {"filled_shells": {"Ba 5p": {"electrons_per_atom": 6.0, "centre_eV": -12.63, "lower_mark_eV": -12.9, "upper_mark_eV": -12.1}, "Pt 5d": {"electrons_per_atom": 9.2, "centre_eV": -2.39, "lower_mark_eV": -4.2, "upper_mark_eV": -0.5}}, "states_at_the_fermi_level_per_eV_per_atom": 0.11, "mean_states_per_eV_per_atom_in_ranges_from_the_fermi_level": {"−1.5 to 0 eV": 1.42, "−0.3 to 0 eV": 0.94, "0 to 0.3 eV": 0.032, "0 to 1.5 eV": 0.25}, "shares_at_the_fermi_level_percent": {"Pt 5d": 64, "Ba 5d": 6, "the rest": 30}, "states_at_the_fermi_level_per_eV_per_atom_of_its_element": {"Ba 5d": 0.019, "Pt 5d": 0.1}}, "ground_state": {"method": "r²SCAN", "program": "our DFT code", "energy_above_hull_meV_per_atom": 17, "magnetic_order": "none"}, "notes_on_the_results": {"notes": ["Within 1.5 eV of the Fermi level the density of states, per eV and atom and averaged over about 0.1 eV, is highest (2.09) at −0.45 eV. It stays above half of that from −2.38 to −0.18 eV, which reaches beyond those 1.5 eV. Within 1.5 eV of the Fermi level it is lowest (0.023) at +0.20 eV.", "The remaining notes are on the crystal's structure and ground state.", "The crystal lies 17 meV per atom above another structure of this formula, one from the Materials Project in space group Fd-3m.", "Spin–orbit coupling takes the ground state's density of states at the Fermi level from 0.11 to 0.18 per eV per atom."]}, "run_times": {"this_property": ["Our DFT code, r²SCAN single point with density of states, 2 runs (3 atoms, 648 k-points, 4,046-point k-mesh for the density of states): 20 to 21 s each on 4 vCPUs (Intel Xeon).", "Of these, the runs added for the analysis of the shells (methods run: r²SCAN) used 80 vCPU-seconds.", "Of these, the runs added for the analysis of the Fermi level (methods run: r²SCAN) used 84 vCPU-seconds.", "A calculation may also rest on runs that weren't added for it."]}}